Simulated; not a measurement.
{"series": "A free film of monoclinic (P2₁/c) ZrO2 with (011) faces, 8 layers of cations thick, at its crystal's own lattice, bare", "what_changes": "the cell, in which a larger one allows more reconstructions", "about": "These values are gathered from the members' own records, and the series may have further members that aren't given here. A pair of members is compared in the methods that have both. The methods disagree on it if two put it in opposite orders, each by more than any stated margin, and it's otherwise too close to tell if one is within that margin. Signs are counted likewise. A percentage is null where the mean size is within the margin. Agreement between methods doesn't show that they're right.", "quantities": [{"quantity": "the mean surface energy of its two faces, in J/m²", "methods_and_checks": ["Single points, in VASP unless another code is named, on r²SCAN+rVV10 structures that the learned potential PET-MAD searched, at 0 K with static nuclei. One-shot HSE06 is HSE06's energy and levels on r²SCAN+rVV10's orbitals, without self-consistency. r²SCAN+rVV10's bare surface energies, as means over Wulff shapes, against 17 measured on oxides, nearly all by calorimetry on powders: 28% off on average (our mark is 25%), and 7 are too large in size; the changes between them are 79% off (mark 50%), and 37 of 49 go the right way. This missed our marks. The measurements disagree too: monoclinic ZrO2 has 3.45 J/m² by its heat of solution (Radha et al., 2009), and 1.93 by that of adsorbing water (Drazin and Castro, 2015). r²SCAN+rVV10's shifts of the outer atoms, against 18 from diffraction on TiO2, Al2O3, MgO and ZnO: 64% off on average (our mark is 40%), and 12 are too large in size; 16 of 18 have the right sign. This missed our marks. A search with twice the effort, from another seed, found a lower form, by over 0.02 J/m², in 0 of 40 bare films that keep their phase. The largest gain was 0.00 J/m², or 0% of their mean surface energy. The records give the forms so found, but a film with no such start may have missed as much."], "members": [{"member": "1×1", "r²SCAN+rVV10": 1.802, "r²SCAN": 1.589, "PBEsol": 1.49, "LDA": 1.689, "one-shot HSE06": 1.486, "HSE06": 1.486}, {"member": "1×2", "r²SCAN+rVV10": 1.801, "r²SCAN": 1.588, "PBEsol": 1.49, "LDA": 1.69, "one-shot HSE06": 1.486}, {"member": "2×1", "r²SCAN+rVV10": 1.801, "r²SCAN": 1.589, "PBEsol": 1.49, "LDA": 1.69, "one-shot HSE06": 1.487}], "agreement": {"margin": 0.02, "all methods": {"on_each_member's_sign": {"agree": 3, "disagree": 0}, "on_each_pair's_order": {"agree": 0, "disagree": 0, "too_close_to_tell": 3}}, "r²SCAN against r²SCAN+rVV10": {"on_each_member's_sign": {"agree": 3, "disagree": 0}, "on_each_pair's_order": {"agree": 0, "disagree": 0, "too_close_to_tell": 3}, "mean_difference": -0.213, "mean_absolute_difference_as_percent_of_the_mean_size": 11.8, "mean_absolute_difference_in_changes_between_members_as_percent_of_their_mean_size": null}, "PBEsol against r²SCAN+rVV10": {"on_each_member's_sign": {"agree": 3, "disagree": 0}, "on_each_pair's_order": {"agree": 0, "disagree": 0, "too_close_to_tell": 3}, "mean_difference": -0.311, "mean_absolute_difference_as_percent_of_the_mean_size": 17.3, "mean_absolute_difference_in_changes_between_members_as_percent_of_their_mean_size": null}, "LDA against r²SCAN+rVV10": {"on_each_member's_sign": {"agree": 3, "disagree": 0}, "on_each_pair's_order": {"agree": 0, "disagree": 0, "too_close_to_tell": 3}, "mean_difference": -0.112, "mean_absolute_difference_as_percent_of_the_mean_size": 6.2, "mean_absolute_difference_in_changes_between_members_as_percent_of_their_mean_size": null}, "one-shot HSE06 against r²SCAN+rVV10": {"on_each_member's_sign": {"agree": 3, "disagree": 0}, "on_each_pair's_order": {"agree": 0, "disagree": 0, "too_close_to_tell": 3}, "mean_difference": -0.315, "mean_absolute_difference_as_percent_of_the_mean_size": 17.5, "mean_absolute_difference_in_changes_between_members_as_percent_of_their_mean_size": null}}}, {"quantity": "the film's energy over the compound's usual crystal, in meV per cation", "methods_and_checks": ["Single points, in VASP unless another code is named, on r²SCAN+rVV10 structures that the learned potential PET-MAD searched, at 0 K with static nuclei. One-shot HSE06 is HSE06's energy and levels on r²SCAN+rVV10's orbitals, without self-consistency. r²SCAN+rVV10's bare surface energies, as means over Wulff shapes, against 17 measured on oxides, nearly all by calorimetry on powders: 28% off on average (our mark is 25%), and 7 are too large in size; the changes between them are 79% off (mark 50%), and 37 of 49 go the right way. This missed our marks. The measurements disagree too: monoclinic ZrO2 has 3.45 J/m² by its heat of solution (Radha et al., 2009), and 1.93 by that of adsorbing water (Drazin and Castro, 2015). r²SCAN+rVV10's shifts of the outer atoms, against 18 from diffraction on TiO2, Al2O3, MgO and ZnO: 64% off on average (our mark is 40%), and 12 are too large in size; 16 of 18 have the right sign. This missed our marks. A search with twice the effort, from another seed, found a lower form, by over 0.02 J/m², in 0 of 40 bare films that keep their phase. The largest gain was 0.00 J/m², or 0% of their mean surface energy. The records give the forms so found, but a film with no such start may have missed as much."], "members": [{"member": "1×1", "r²SCAN+rVV10": 533.2, "r²SCAN": 470.3, "PBEsol": 441.0, "LDA": 499.9, "one-shot HSE06": 439.8, "HSE06": 439.8}, {"member": "1×2", "r²SCAN+rVV10": 533.0, "r²SCAN": 470.1, "PBEsol": 441.0, "LDA": 500.3, "one-shot HSE06": 439.8}, {"member": "2×1", "r²SCAN+rVV10": 533.0, "r²SCAN": 470.2, "PBEsol": 441.0, "LDA": 500.0, "one-shot HSE06": 440.0}], "agreement": {"margin": 3.0, "all methods": {"on_each_member's_sign": {"agree": 3, "disagree": 0}, "on_each_pair's_order": {"agree": 0, "disagree": 0, "too_close_to_tell": 3}}, "r²SCAN against r²SCAN+rVV10": {"on_each_member's_sign": {"agree": 3, "disagree": 0}, "on_each_pair's_order": {"agree": 0, "disagree": 0, "too_close_to_tell": 3}, "mean_difference": -62.9, "mean_absolute_difference_as_percent_of_the_mean_size": 11.8, "mean_absolute_difference_in_changes_between_members_as_percent_of_their_mean_size": null}, "PBEsol against r²SCAN+rVV10": {"on_each_member's_sign": {"agree": 3, "disagree": 0}, "on_each_pair's_order": {"agree": 0, "disagree": 0, "too_close_to_tell": 3}, "mean_difference": -92.1, "mean_absolute_difference_as_percent_of_the_mean_size": 17.3, "mean_absolute_difference_in_changes_between_members_as_percent_of_their_mean_size": null}, "LDA against r²SCAN+rVV10": {"on_each_member's_sign": {"agree": 3, "disagree": 0}, "on_each_pair's_order": {"agree": 0, "disagree": 0, "too_close_to_tell": 3}, "mean_difference": -33.0, "mean_absolute_difference_as_percent_of_the_mean_size": 6.2, "mean_absolute_difference_in_changes_between_members_as_percent_of_their_mean_size": null}, "one-shot HSE06 against r²SCAN+rVV10": {"on_each_member's_sign": {"agree": 3, "disagree": 0}, "on_each_pair's_order": {"agree": 0, "disagree": 0, "too_close_to_tell": 3}, "mean_difference": -93.2, "mean_absolute_difference_as_percent_of_the_mean_size": 17.5, "mean_absolute_difference_in_changes_between_members_as_percent_of_their_mean_size": null}}}, {"quantity": "the film's gap, in eV", "methods_and_checks": ["Single points, in VASP unless another code is named, on r²SCAN+rVV10 structures that the learned potential PET-MAD searched, at 0 K with static nuclei. One-shot HSE06 is HSE06's energy and levels on r²SCAN+rVV10's orbitals, without self-consistency. The crystals' ionisation energies in HSE06, one-shot or self-consistent, against 9 from photoemission on oxides and GaN: 7% off on average (our mark is 10%), and 3 are too large in size; the changes between them are 71% off (mark 50%), and 24 of 27 go the right way. This missed our marks. A search with twice the effort, from another seed, found a lower form, by over 0.02 J/m², in 0 of 40 bare films that keep their phase. The largest gain was 0.00 J/m², or 0% of their mean surface energy. The records give the forms so found, but a film with no such start may have missed as much. One-shot gaps are wider than self-consistent ones by 10% in TiO2, 32% in CeO2, and within 5% of them in our other compounds that had both."], "members": [{"member": "1×1", "r²SCAN+rVV10": 4.19, "one-shot HSE06": 5.38, "HSE06": 5.28}, {"member": "1×2", "r²SCAN+rVV10": 4.19, "one-shot HSE06": 5.38}, {"member": "2×1", "r²SCAN+rVV10": 4.2, "one-shot HSE06": 5.38}], "agreement": {"margin": 0.05, "all methods": {"on_each_member's_sign": {"agree": 3, "disagree": 0}, "on_each_pair's_order": {"agree": 0, "disagree": 0, "too_close_to_tell": 3}}, "one-shot HSE06 against r²SCAN+rVV10": {"on_each_member's_sign": {"agree": 3, "disagree": 0}, "on_each_pair's_order": {"agree": 0, "disagree": 0, "too_close_to_tell": 3}, "mean_difference": 1.19, "mean_absolute_difference_as_percent_of_the_mean_size": 28.3, "mean_absolute_difference_in_changes_between_members_as_percent_of_their_mean_size": null}}}, {"quantity": "the crystal's ionisation energy through the film's faces, as their mean, in eV", "methods_and_checks": ["Single points, in VASP unless another code is named, on r²SCAN+rVV10 structures that the learned potential PET-MAD searched, at 0 K with static nuclei. One-shot HSE06 is HSE06's energy and levels on r²SCAN+rVV10's orbitals, without self-consistency. The crystals' ionisation energies in HSE06, one-shot or self-consistent, against 9 from photoemission on oxides and GaN: 7% off on average (our mark is 10%), and 3 are too large in size; the changes between them are 71% off (mark 50%), and 24 of 27 go the right way. This missed our marks. A search with twice the effort, from another seed, found a lower form, by over 0.02 J/m², in 0 of 40 bare films that keep their phase. The largest gain was 0.00 J/m², or 0% of their mean surface energy. The records give the forms so found, but a film with no such start may have missed as much. One-shot gaps are wider than self-consistent ones by 10% in TiO2, 32% in CeO2, and within 5% of them in our other compounds that had both."], "members": [{"member": "1×1", "r²SCAN+rVV10": 6.29, "one-shot HSE06": 7.02, "HSE06": 6.94}, {"member": "1×2", "r²SCAN+rVV10": 6.29, "one-shot HSE06": 7.02}, {"member": "2×1", "r²SCAN+rVV10": 6.29, "one-shot HSE06": 7.02}], "agreement": {"margin": 0.05, "all methods": {"on_each_member's_sign": {"agree": 3, "disagree": 0}, "on_each_pair's_order": {"agree": 0, "disagree": 0, "too_close_to_tell": 3}}, "one-shot HSE06 against r²SCAN+rVV10": {"on_each_member's_sign": {"agree": 3, "disagree": 0}, "on_each_pair's_order": {"agree": 0, "disagree": 0, "too_close_to_tell": 3}, "mean_difference": 0.73, "mean_absolute_difference_as_percent_of_the_mean_size": 11.6, "mean_absolute_difference_in_changes_between_members_as_percent_of_their_mean_size": null}}}, {"quantity": "the mean surface stress, in N/m", "methods_and_checks": ["Single points, in VASP unless another code is named, on r²SCAN+rVV10 structures that the learned potential PET-MAD searched, at 0 K with static nuclei. One-shot HSE06 is HSE06's energy and levels on r²SCAN+rVV10's orbitals, without self-consistency. It hasn't been checked against measurements. A search with twice the effort, from another seed, found a lower form, by over 0.02 J/m², in 0 of 40 bare films that keep their phase. The largest gain was 0.00 J/m², or 0% of their mean surface energy. The records give the forms so found, but a film with no such start may have missed as much."], "members": [{"member": "1×1", "r²SCAN+rVV10": 0.34}, {"member": "1×2", "r²SCAN+rVV10": 0.39}, {"member": "2×1", "r²SCAN+rVV10": 0.4}]}]}